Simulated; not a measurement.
{"formula": "Ag(BF4)2", "space_group": "C2/m", "property": "band gap and magnetic moments under pressure", "method": {"name": "r²SCAN+rVV10, from cells of slightly less and more volume with the shape and atoms relaxed, at 0 K", "program": "dft", "known_error": "In our tests of r²SCAN on nine mostly stiff crystals without moments, the gap's dE/d ln V was on average 1.0 eV from the measured one and its dE/dP 7 meV per GPa, though a soft crystal's error per GPa can be many times that, and those tests say nothing of a magnet's slopes."}, "notes": ["Its molecules, chains or layers are only weakly bound to one another, so the modulus, and any slope per GPa, is rough.", "The remaining notes are on the crystal's structure and ground state.", "Without a U, the gap in r²SCAN+rVV10 of a compound with moments on an open d shell can be several times too narrow.", "r²SCAN+rVV10 can choose the wrong magnetic order, or give one to a crystal that really has none."], "caution": "Some of these results are doubtful; see the notes after them.", "structure": {"cell": {"a": 8.706, "b": 5.93, "c": 4.756, "beta": 92.8}, "sites": [["Ag", "2a", 0, 0, 0], ["B", "4i", 0.3182, 0, 0.671], ["F", "4i", 0.1465, 0, 0.67], ["F", "4i", 0.3519, 0, 0.3964], ["F", "8j", 0.1334, 0.3076, 0.1838]], "relaxed_in": "r²SCAN+rVV10", "starting_structure": "a calculated one from the Alexandria database"}, "values": {"gap_slope_with_pressure_meV_per_GPa": -24.4, "gap_slope_with_log_volume_eV": 0.62, "least_direct_gap_slope_with_log_volume_eV": -0.04, "log_moment_slope_with_log_volume": 0.0, "hydrostatic_bulk_modulus_GPa": 25.4}, "ground_state": {"method": "r²SCAN+rVV10", "program": "dft", "energy_above_hull_meV_per_atom": 11, "band_gap_eV": 1.05, "magnetic_order": "ferromagnetic", "kind_of_order_is_decided_in_this_method": false}, "notes_on_the_results": {"notes": ["With 2% less and more volume (steps of 0.02 in ln V), and the shape and atoms relaxed, in the same magnetic order, the pressure changes by +0.57 and −0.44 GPa, which is a bulk modulus of 25.4 GPa. Each 1% of volume changes a by 0.25%, b by −0.10% and c by 0.84%, and the angles too.", "The r²SCAN+rVV10 gap changes by −12 meV when squeezed and by +13 meV when stretched, so dE/d ln V is 0.62 eV and dE/dP is −24.4 meV per GPa.", "The least direct gap changes by +2 meV when squeezed and by 0 meV when stretched, so its dE/d ln V is −0.04 eV and its dE/dP is 1.6 meV per GPa. The two sides differ, so that slope is rough.", "The integral of the spin density's size, which is 0.10 μB per atom, changes by −0.01% when squeezed and by 0.00% when stretched, so d ln m/d ln V is 0.00. The net moment doesn't change.", "In this method a strain lowers the structure's energy, so it is mechanically unstable, and these results are for it with its symmetry kept.", "A slope of under 1 eV in the volume is within the method's error, so even its sign is unsure.", "The remaining notes are on the crystal's structure and ground state.", "The crystal's relaxation moved far from the starting structure.", "The magnetic order is undecided, since the lowest states are too close to rank with confidence.", "The gap depends on the order: in r²SCAN+rVV10 and on the same k-points, another state, with opposed spins and no net moment, has a gap that is 0.16 eV wider."]}, "run_times": {"this_property": ["r²SCAN+rVV10 relaxation in a fixed cell, 9 runs (11 atoms, 324 k-points, spin-polarised): from 12 s (1 step) to 25 s (5 steps) on 16 vCPUs (AMD EPYC), summing to 2.4 min.", "r²SCAN+rVV10 single point with band energies, 3 runs (11 atoms, 324 k-points, bands at 79 k-points, spin-polarised): 10 to 11 s each on 16 vCPUs (AMD EPYC), summing to 31 s.", "Together these used 47 vCPU-minutes."]}}